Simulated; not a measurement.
{"material": "amorphous BGaO₃ on monolayer MoS₂", "family": "amorphous insulators on monolayer channels", "design": {"channel": "MoS2", "host": "Ga", "guest": "B", "share": 0.5, "nitrogen": 0}, "what": "one cell of amorphous BGaO₃", "formula": "Ga25B25O75", "method": "Quenched from the melt with the learned potential PET-MAD, which also gave the vibrations, and relaxed with its cell in r²SCAN (our DFT code). The gap with vibrations is from one snapshot, so its difference from the gap at rest is noisy. A gap is at Γ. It passes over one filled level for every 20 anions, and up to as many empty ones that are spread over fewer than ten atoms. The optical permittivity is from r²SCAN in VASP.", "check_against_measurements": {"summary": "This method failed its check, against 20 barriers for holes by photoemission on MoS₂ and WS₂ of one or more layers. A change of insulator was 1.31 eV off (root mean square), where 0.5 was allowed and predicting no change gives 1.28. The values were 1.0 eV off, and the worst, one each of TiO₂ and ZnO, 2.5 eV. Three changes of channel on silica were 0.95 eV off, against 0.57. Six conduction edges by internal photoemission were from 0.4 eV too low to 1.4 eV too high. These figures are from before hydrogen was tethered to the anions in the melt. The channel's gap, which the barrier for electrons subtracts, is unchecked, as are the density, the permittivity and the bonds.", "properties": {}}, "caveats": ["By our own rule, a cell is partly crystallised if its cations' strongest Bragg peak is over half a perfect crystal's. Glassy ones have 0.15 to 0.4 of it, and some lie between.", "The hybrid's gaps of these glasses can miss those of real films by about 2 eV either way. Silica's is 9.9 eV against a measured 8.9 (Afanas'ev and Stesmans, 2000)."], "quench_ps": 14.7, "partly_crystallised": false, "density_g_cm3": 3.11, "optical_permittivity_zz": 2.444, "gap_ev": {"r2scan": 4.039, "hse06": 5.265, "dielectric_dependent_pbe0": 7.701, "dielectric_dependent_pbe0_with_vibrations": 7.371}, "cations": {"B": {"anions_around": 3.08, "median_bond_angstrom": 1.372}, "Ga": {"anions_around": 4.36, "median_bond_angstrom": 1.877}}, "largest_force_left_ev_angstrom": 0.048, "structure_from_learned_potential": {"lattice_angstrom": [[11.957, 0.0, 0.0], [0.0, 11.957, 0.0], [0.0, 0.0, 11.957]], "sites_fractional": [["O", 0.7836, 0.9419, 0.2698], ["O", 0.8103, 0.99, 0.6499], ["O", 0.9294, 0.3419, 0.489], ["O", 0.6173, 0.5274, 0.1647], ["B", 0.5775, 0.3579, 0.5807], ["O", 0.5, 0.3693, 0.1913], ["B", 0.0307, 0.3161, 0.5452], ["O", 0.5143, 0.0525, 0.4307], ["B", 0.5203, 0.4711, 0.145], ["O", 0.9761, 0.5361, 0.5874], ["O", 0.3475, 0.3816, 0.8932], ["O", 0.8925, 0.8354, 0.921], ["Ga", 0.4988, 0.1341, 0.5712], ["O", 0.8449, 0.0996, 0.866], ["B", 0.0564, 0.5817, 0.5199], ["O", 0.216, 0.9785, 0.7878], ["B", 0.6515, 0.151, 0.1562], ["B", 0.7347, 0.0721, 0.9005], ["B", 0.362, 0.7007, 0.9102], ["B", 0.0712, 0.5702, 0.1338], ["Ga", 0.1591, 0.0882, 0.8875], ["Ga", 0.1099, 0.0212, 0.4258], ["Ga", 0.0551, 0.4737, 0.8651], ["Ga", 0.3576, 0.657, 0.1514], ["O", 0.4016, 0.0068, 0.2737], ["B", 0.1155, 0.2647, 0.7316], ["Ga", 0.1376, 0.2841, 0.3321], ["O", 0.1604, 0.1349, 0.3282], ["B", 0.9059, 0.5275, 0.6767], ["O", 0.3954, 0.1912, 0.3589], ["O", 0.2011, 0.7378, 0.405], ["B", 0.2482, 0.1345, 0.6149], ["O", 0.8838, 0.7623, 0.4306], ["O", 0.3152, 0.1759, 0.1491], ["Ga", 0.6254, 0.6752, 0.135], ["O", 0.9894, 0.9437, 0.7034], ["Ga", 0.1442, 0.9411, 0.6623], ["B", 0.2542, 0.3268, 0.8727], ["O", 0.3101, 0.7967, 0.2499], ["O", 0.0304, 0.3043, 0.6582], ["O", 0.2014, 0.838, 0.5757], ["O", 0.6523, 0.6678, 0.504], ["Ga", 0.9236, 0.968, 0.8438], ["Ga", 0.353, 0.1494, 0.0049], ["O", 0.7217, 0.8076, 0.1268], ["O", 0.2563, 0.3678, 0.2731], ["O", 0.0551, 0.1825, 0.8118], ["O", 0.487, 0.7418, 0.1536], ["O", 0.2685, 0.0202, 0.9887], ["O", 0.6656, 0.7012, 0.3143], ["O", 0.8194, 0.5053, 0.3942], ["B", 0.7048, 0.8842, 0.2125], ["Ga", 0.7851, 0.655, 0.4053], ["O", 0.16, 0.3626, 0.806], ["O", 0.1537, 0.0693, 0.5703], ["O", 0.7933, 0.5146, 0.6395], ["O", 0.1037, 0.6717, 0.0919], ["O", 0.469, 0.1569, 0.9119], ["O", 0.1368, 0.9717, 0.1607], ["Ga", 0.4602, 0.8475, 0.2723], ["O", 0.6762, 0.3223, 0.5297], ["Ga", 0.9615, 0.4482, 0.3651], ["B", 0.2427, 0.8218, 0.3408], ["Ga", 0.9532, 0.219, 0.9229], ["O", 0.3849, 0.8088, 0.8878], ["Ga", 0.3887, 0.2832, 0.2389], ["O", 0.9344, 0.5157, 0.7829], ["O", 0.9625, 0.5385, 0.1466], ["B", 0.9174, 0.9723, 0.6159], ["O", 0.5597, 0.4662, 0.6143], ["O", 0.4961, 0.2816, 0.5952], ["O", 0.9418, 0.1818, 0.0694], ["O", 0.5016, 0.7751, 0.4056], ["O", 0.1406, 0.5843, 0.9144], ["O", 0.3123, 0.5567, 0.2547], ["O", 0.9692, 0.8705, 0.1508], ["Ga", 0.7445, 0.8264, 0.9688], ["O", 0.1508, 0.4878, 0.1568], ["B", 0.5955, 0.716, 0.4089], ["B", 0.837, 0.2099, 0.111], ["B", 0.5672, 0.158, 0.9649], ["Ga", 0.9488, 0.3866, 0.1188], ["O", 0.6644, 0.6912, 0.966], ["O", 0.2236, 0.9321, 0.3644], ["O", 0.7574, 0.1281, 0.1157], ["B", 0.6354, 0.6198, 0.8725], ["Ga", 0.2642, 0.8903, 0.9088], ["O", 0.01, 0.3438, 0.2641], ["B", 0.1655, 0.6722, 0.9865], ["O", 0.6262, 0.063, 0.626], ["O", 0.6568, 0.6652, 0.7701], ["B", 0.0393, 0.9382, 0.2089], ["O", 0.74, 0.9952, 0.4691], ["O", 0.238, 0.2236, 0.9255], ["O", 0.6656, 0.1612, 0.9064], ["B", 0.7178, 0.0196, 0.5813], ["Ga", 0.6448, 0.5841, 0.6442], ["O", 0.0665, 0.5456, 0.4128], ["B", 0.436, 0.0865, 0.3523], ["O", 0.599, 0.9202, 0.2426], ["O", 0.5943, 0.5157, 0.8916], ["Ga", 0.0264, 0.8552, 0.0143], ["O", 0.5647, 0.1581, 0.0808], ["O", 0.6308, 0.156, 0.2663], ["Ga", 0.8763, 0.9075, 0.3908], ["O", 0.121, 0.6612, 0.5685], ["Ga", 0.6508, 0.0321, 0.3495], ["O", 0.9611, 0.9779, 0.5117], ["O", 0.2919, 0.6786, 0.01], ["O", 0.0064, 0.9654, 0.3176], ["B", 0.24, 0.4768, 0.2284], ["O", 0.4393, 0.5212, 0.0742], ["O", 0.0416, 0.9967, 0.9385], ["Ga", 0.2507, 0.0482, 0.2301], ["B", 0.1748, 0.7465, 0.516], ["O", 0.3955, 0.6178, 0.8465], ["O", 0.8143, 0.3177, 0.1367], ["O", 0.985, 0.3701, 0.9632], ["Ga", 0.4446, 0.4947, 0.9185], ["O", 0.2157, 0.2139, 0.6904], ["O", 0.1443, 0.7903, 0.9402], ["O", 0.1229, 0.3062, 0.4819], ["O", 0.7027, 0.9648, 0.9195], ["O", 0.3503, 0.0981, 0.5913], ["Ga", 0.7927, 0.4107, 0.5207]]}, "structure_after_r2scan": {"lattice_angstrom": [[12.31, -0.317, -0.098], [-0.317, 11.718, -0.194], [-0.098, -0.194, 11.904]], "sites_fractional": [["O", 0.8015, 0.9405, 0.2951], ["O", 0.7612, 0.9746, 0.6657], ["O", 0.9304, 0.3357, 0.4903], ["O", 0.6141, 0.5239, 0.162], ["B", 0.5845, 0.3503, 0.5806], ["O", 0.4909, 0.3634, 0.1693], ["B", 0.0304, 0.313, 0.5451], ["O", 0.5047, 0.0547, 0.4286], ["B", 0.5168, 0.4702, 0.1351], ["O", 0.0005, 0.5337, 0.6069], ["O", 0.344, 0.3907, 0.8748], ["O", 0.8976, 0.8199, 0.9375], ["Ga", 0.4772, 0.1278, 0.5751], ["O", 0.8399, 0.1186, 0.8685], ["B", 0.0599, 0.5868, 0.5257], ["O", 0.1625, 0.9697, 0.7656], ["B", 0.6557, 0.1514, 0.1608], ["B", 0.7387, 0.0747, 0.9051], ["B", 0.3574, 0.7094, 0.893], ["B", 0.0888, 0.5692, 0.1389], ["Ga", 0.1429, 0.0882, 0.8794], ["Ga", 0.1504, 0.0138, 0.4266], ["Ga", 0.053, 0.478, 0.8669], ["Ga", 0.3676, 0.659, 0.1383], ["O", 0.4203, 0.0095, 0.252], ["B", 0.1087, 0.2665, 0.7355], ["Ga", 0.1419, 0.2809, 0.3338], ["O", 0.1803, 0.1332, 0.3266], ["B", 0.9164, 0.5258, 0.6794], ["O", 0.4046, 0.1944, 0.3474], ["O", 0.2086, 0.7435, 0.3975], ["B", 0.2305, 0.1379, 0.6175], ["O", 0.8994, 0.74, 0.4199], ["O", 0.3123, 0.1694, 0.1379], ["Ga", 0.6291, 0.6753, 0.1428], ["O", 0.9385, 0.9397, 0.7201], ["Ga", 0.0715, 0.9553, 0.6426], ["B", 0.2487, 0.3346, 0.8692], ["O", 0.3312, 0.7908, 0.2502], ["O", 0.0294, 0.2992, 0.6574], ["O", 0.1308, 0.8753, 0.5251], ["O", 0.6671, 0.6702, 0.503], ["Ga", 0.899, 0.965, 0.8681], ["Ga", 0.3426, 0.1521, 0.9899], ["O", 0.7282, 0.8137, 0.1392], ["O", 0.2599, 0.3661, 0.2722], ["O", 0.0468, 0.1851, 0.8133], ["O", 0.4996, 0.7467, 0.1503], ["O", 0.2581, 0.0196, 0.9557], ["O", 0.6735, 0.6935, 0.3129], ["O", 0.8213, 0.4881, 0.3905], ["B", 0.7206, 0.8913, 0.2306], ["Ga", 0.7883, 0.6394, 0.3999], ["O", 0.1536, 0.3685, 0.8082], ["O", 0.1317, 0.085, 0.5658], ["O", 0.8104, 0.5198, 0.628], ["O", 0.1302, 0.6721, 0.1037], ["O", 0.468, 0.1621, 0.9194], ["O", 0.146, 0.958, 0.1648], ["Ga", 0.4786, 0.8523, 0.2716], ["O", 0.6798, 0.3053, 0.5392], ["Ga", 0.963, 0.439, 0.3684], ["B", 0.2644, 0.8217, 0.3348], ["Ga", 0.9504, 0.2235, 0.9258], ["O", 0.3441, 0.8042, 0.8339], ["Ga", 0.3832, 0.284, 0.2303], ["O", 0.9308, 0.5107, 0.7887], ["O", 0.9816, 0.541, 0.1526], ["B", 0.8636, 0.9594, 0.6324], ["O", 0.5785, 0.4653, 0.6035], ["O", 0.4964, 0.2796, 0.595], ["O", 0.9401, 0.1922, 0.0757], ["O", 0.5224, 0.7779, 0.4042], ["O", 0.1478, 0.5867, 0.9172], ["O", 0.3233, 0.5567, 0.2423], ["O", 0.9759, 0.8625, 0.1627], ["Ga", 0.7577, 0.8143, 0.9852], ["O", 0.1577, 0.4789, 0.1543], ["B", 0.6097, 0.7162, 0.4087], ["B", 0.8381, 0.2164, 0.1177], ["B", 0.5629, 0.1481, 0.9728], ["Ga", 0.9612, 0.3846, 0.1237], ["O", 0.6688, 0.6832, 0.9742], ["O", 0.2593, 0.9372, 0.3581], ["O", 0.7573, 0.1312, 0.1164], ["B", 0.6448, 0.6119, 0.8745], ["Ga", 0.235, 0.886, 0.8705], ["O", 0.018, 0.3373, 0.267], ["B", 0.1721, 0.6797, 0.9909], ["O", 0.5847, 0.0479, 0.6419], ["O", 0.6786, 0.6599, 0.7768], ["B", 0.0535, 0.926, 0.221], ["O", 0.7203, 0.0395, 0.4929], ["O", 0.2313, 0.2328, 0.9264], ["O", 0.6537, 0.1393, 0.9089], ["B", 0.6805, 0.0239, 0.5976], ["Ga", 0.666, 0.5851, 0.6425], ["O", 0.0623, 0.547, 0.4184], ["B", 0.4432, 0.09, 0.3396], ["O", 0.6195, 0.9306, 0.2572], ["O", 0.5962, 0.5064, 0.8834], ["Ga", 0.0289, 0.8619, 0.0228], ["O", 0.5673, 0.1457, 0.0883], ["O", 0.6434, 0.169, 0.2718], ["Ga", 0.9014, 0.8891, 0.3923], ["O", 0.1189, 0.6832, 0.5632], ["Ga", 0.6489, 0.0542, 0.3665], ["O", 0.9201, 0.9623, 0.5347], ["O", 0.3, 0.697, 0.0004], ["O", 0.0328, 0.9513, 0.3345], ["B", 0.2479, 0.4736, 0.2229], ["O", 0.4424, 0.5257, 0.0658], ["O", 0.0269, 0.0048, 0.9492], ["Ga", 0.2648, 0.0444, 0.2243], ["B", 0.1535, 0.7659, 0.4936], ["O", 0.4219, 0.6325, 0.8534], ["O", 0.8223, 0.3261, 0.1484], ["O", 0.9866, 0.3751, 0.9661], ["Ga", 0.4504, 0.4976, 0.9102], ["O", 0.2079, 0.2143, 0.7012], ["O", 0.1367, 0.7918, 0.9474], ["O", 0.12, 0.31, 0.4821], ["O", 0.7425, 0.9571, 0.9184], ["O", 0.3264, 0.1012, 0.5847], ["Ga", 0.7951, 0.3967, 0.5187]]}, "run_times": ["r²SCAN and HSE06 on the channel in our DFT code, 2 runs (3 to 12 atoms): 8 to 30 s each on 16 vCPUs (AMD EPYC, Intel Xeon).", "melt, quench and vibrations of the glass with PET-MAD, 6 runs (125 atoms): 2,624 to 2,868 s each on 4 vCPUs (AMD EPYC).", "r²SCAN relaxation of the glass in our DFT code, 6 runs (125 atoms): 252 to 735 s each on 16 vCPUs (AMD EPYC).", "levels of the glass in our DFT code, once with HSE06 and twice with dielectric-dependent PBE0, 6 runs (125 atoms): 274 to 539 s each on 16 vCPUs (AMD EPYC, Intel Xeon).", "melt and quench of the film with PET-MAD, 16 runs (152 atoms): 1,190 to 2,886 s each on 4 vCPUs (AMD EPYC, Intel Xeon).", "relaxation of the sheet on the film with PET-MAD and D3, 16 runs (188 atoms): 301 to 707 s each on 4 vCPUs (AMD EPYC, Intel Xeon).", "r²SCAN+rVV10 relaxation of the stack in our DFT code, 16 runs (188 atoms): 65 to 284 s each on 16 vCPUs (AMD EPYC, Intel Xeon)."]}